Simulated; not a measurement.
{"formula": "Y2(CN2)3", "space_group": "R-3c", "property": "point defect", "of": {"defect": "S on N's site"}, "method": {"name": "r²SCAN supercell at one k-point, searched from several starting structures in PBEsol, corrected for its size, and set against HSE06's band edges", "program": "VASP 6.6.1, with our DFT code for the band edges and the permittivity, and pydefect 0.10.1 for the correction"}, "notes": ["Charges from +1 to −3 were calculated, in a supercell of 66 atoms whose images lie 10.6 Å apart. There, at one mean-value k-point, away from Γ, VASP relaxed 17 defect structures with PBEsol, and then, with r²SCAN, the best at each charge that the defect held. A relaxation stops, often at its first step in the second functional, once it is predicted to gain under 4 meV more in the first or 8 meV in the second, and that gain is counted. One that runs out of steps may have up to 50 meV left. The size correction (after Kumagai and Oba) uses a static permittivity of 6.0 to 12.7 by axis.", "The remaining notes are on the crystal's structure and ground state.", "The gap in r²SCAN is typically 20 to 30% too narrow, by our tests."], "caution": "Some of these results are doubtful; see the notes after them.", "values": {"host_band_gap_eV": 5.22, "stable_charges": [1, -1, -2], "transition_levels": [{"charges": "+1/-1", "above_valence_band_eV": 3.06, "below_conduction_band_eV": 2.16}, {"charges": "-1/-2", "above_valence_band_eV": 4.76, "below_conduction_band_eV": 0.46}], "formation_energy_with_fermi_level_at_valence_band_top_eV": {"+1": 0.19, "0": 3.48, "-1": 6.32, "-2": 11.08, "-3": 16.75}, "formation_energy_with_fermi_level_in_mid_gap_eV": 2.81, "growth_for_these_energies": {"chemical_potentials_from_elements_at_0_K_eV": {"S": -1.89, "N": -0.59}, "in_equilibrium_with": ["elemental C", "solid YN from the Materials Project", "solid Y₄N₂S₃ from the Materials Project"]}, "unpaired_electrons": {"+1": 0, "-1": 0, "-2": 1}, "capture_of_a_carrier": {"charge_before": -1, "captures": "hole", "zero_phonon_line_eV": 2.84, "relaxation_energy_eV": 1.42, "mean_phonon_energy_meV": 37, "huang_rhys_factor": 38.3, "classical_barrier_to_nonradiative_capture_eV": 0.35, "emission_peak_if_radiative_eV": 1.42, "emission_width_at_300_K_eV": 0.69}}, "structure": {"cell": {"a": 6.451, "c": 29.738}, "sites": [["Y", "12c", 0, 0, 0.1635], ["C", "18e", 0.2926, 0, 0.25], ["N", "36f", 0.0065, 0.4143, 0.9553]], "relaxed_in": "r²SCAN", "starting_structure": "a calculated one from the Materials Project"}, "ground_state": {"method": "r²SCAN", "program": "our DFT code", "energy_above_hull_meV_per_atom": 7, "magnetic_order": "none"}, "notes_on_the_results": {"notes": ["Aligned by the mean electrostatic potential, HSE06's valence-band top lies 0.50 eV below r²SCAN's, and its conduction-band bottom 0.30 eV above r²SCAN's, whose gap is 4.42 eV with the supercell's settings. Unless it is said below, a deep level stays put while those edges move, so its depth changes by that edge's shift.", "The level (+1/−1) takes more than one electron at once (negative U), and there the charge 0 lies 0.22 eV higher.", "At a charge of +1, it has 1 C at 1.61 Å, where N had 1 C at 1.22 Å, and lies 1.4 Å off the site. At a charge of −1, it has 2 Y at 2.60 to 2.65 Å and 1 C at 2.86 Å, where N had 1 C at 1.22 Å and 2 Y at 2.34 to 2.39 Å, and lies 1.5 Å off the site, and one C atom has moved 1.1 Å off its site. At a charge of −2, with one unpaired electron and 77% of the atoms' spin on two Y, one C and one N, it has 3 Y at 2.66 to 2.97 Å, 1 C at 2.90 Å and 1 N at 3.02 Å, where N had 1 C at 1.22 Å and 2 Y at 2.34 to 2.39 Å, and lies 2.1 Å off the site.", "At a charge of −3 it or the atoms near it can rearrange, but the best such structure that was found misses being stable by 0.44 eV where it comes nearest: it has 1 C at 2.61 Å and 2 Y at 2.67 to 2.70 Å, where N had 1 C at 1.22 Å and 2 Y at 2.34 to 2.39 Å, and lies 2.0 Å off the site.", "By these energies the crystal can't form from N₂ at 1000 K and 1 bar (−1.03 eV for N), so the growth that needs the least of that gas is taken, whether or not it is the best.", "At a charge of −1 the defect can capture a hole from the valence-band top, which frees 2.84 eV. The atoms then move, by 8.6 amu^½ Å in mass-weighted distance, and give 1.42 eV to phonons, so the emission peaks at 1.42 eV. Of that relaxation, 0.31 eV is the correction for the cell's size, mostly for the ions' polarisation beyond it. The motion and its forces are only those within the cell. By the forces that set off that motion, the phonons' mean energy is 37 meV, and so the Huang–Rhys factor is 38. That makes the band 0.54 eV wide at half its height in the cold, and 0.69 eV at 300 K. The two states' parabolas cross 0.35 eV up, which is the classical barrier to capture without light. Any error in HSE06's gap passes into these energies. This capture is at the level (0/−1), 2.84 eV above the valence-band top and 2.38 eV below the conduction-band bottom. That isn't among the levels above, since the state at a charge of 0 misses being stable by 0.22 eV where it comes nearest. In that state, with one unpaired electron and 76% of the atoms' spin on one C, one N and one S, it has 1 C at 1.72 Å, where N had 1 C at 1.22 Å, and lies 1.4 Å off the site. Stiff modes rule the phonons' mean energy, so the Huang–Rhys factor is a lower bound. The hole is taken from its band's edge, though by this method it first traps itself in this crystal, by 0.54 eV, which would lower the zero-phonon line by as much. In our tests in GaN, this method's emission peaks were 0.15 to 0.9 eV too low.", "The supercell's shape and volume were held, and the strain around this S reaches its images, so the formation energies may be too high or too low.", "The size correction reaches 1.6 eV, so the energy at a charge of −3 is less sure. At a charge of −2 it has moved so far that it is really an interstitial beside a vacancy. Only the nearest neighbours are listed, so longer bonds may be left out. HSE06 often makes so wide a gap too narrow, by a few tenths of an eV or, in the widest, by over 2 eV, so levels may lie further from one edge or both than is given, and one just inside the true gap may be missed. The edges' error also passes into the formation energies of charged states, and of those with a shallow or localised carrier.", "The remaining notes are on the crystal's structure and ground state.", "The crystal lies 7 meV per atom above another structure of this formula, one built by analogy with a form of Tm₂C₃N₆, in space group C2/m."], "on_the_method": {"known_error": "Twenty donors' levels were 0.15 eV from measured ones on average, but the seven deeper than 0.1 eV were 0.4 off and the worst 1.4; formation energies were 0.5 eV off for Schottky and Frenkel pairs, nearly all in halides, and a like calculation of neutral oxygen vacancies was 0.8 eV off."}}, "run_times": {"this_property": ["Our DFT code, r²SCAN single point (22 atoms, 36 k-points): 7 s on 4 vCPUs (AMD EPYC).", "Our DFT code, HSE06 single point with band energies (22 atoms, 25 k-points, bands at 4 k-points): 77 s on 16 vCPUs (AMD EPYC).", "Our DFT code, r²SCAN single point with band energies (22 atoms, 64 k-points, bands at 4 k-points): 10 s on 4 vCPUs (AMD EPYC).", "Our DFT code, r²SCAN DFPT Γ-point phonons, permittivity and Born charges with their ground state (22 atoms, 36 k-points, further k-points of its own for the field's response): 47 s on 16 vCPUs (Intel Xeon).", "pydefect, finite-size charge corrections, 23 runs: 2 to 3 s each on 4 vCPUs (Intel Xeon), summing to 47 s.", "Its runs, timed or not, include those on the perfect crystal, and any on an element, but not those behind its hull of competing phases."]}}